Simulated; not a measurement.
{"molecule": "WF4Cl2", "what": "How dichlorotetrafluorotungsten ionises, takes up an electron and breaks into ions, in the gas", "formula": "Cl2F4W", "about": "Each species is calculated as one molecule in vacuum, in its lowest form found. Molecules are chosen to fill series, and some have never been made.", "series": ["The ions of WFₙCl2, in the gas", "The ions of WF₆₋ₙClₙ, in the gas", "The ions of WF4Clₙ, in the gas", "Ions by the loss of F from WFₙCl2, in the gas", "Ions by the loss of F from WF₆₋ₙClₙ, in the gas", "Ions by the loss of F from WF4Clₙ, in the gas", "Ions by the loss of Cl from WFₙCl2, in the gas", "Ions by the loss of Cl from WF₆₋ₙClₙ, in the gas"], "method": {"program": "PySCF 2.15.1, with density fitting. Our own code converges most of its orbitals, by direct minimisation, moves the atoms, and does some of its sums in a faster order.", "structures": "Relaxed in ωB97X-D3(BJ) and def2-TZVP (def2-SVP on C and H past 12 atoms), with core potentials beyond Kr, and with diffuse s and p functions for an anion. Differences of its forces gave the harmonic vibrations. Hirshfeld's charges and spins rest on spherical, spin-restricted Hartree–Fock atoms in their ground configurations, with fractional fillings.", "search": "A neutral's shapes, conformers and spins were searched with the learned potential OrbMol-v2, and then with DFT. Each ion was relaxed in its likely spins, first in def2-SVP, from the neutral's structure, from forms that the potential proposed and, with up to 8 atoms, from stretched and bent ones. It's the lowest form that any start reached, even if its bonds changed. Other isomers weren't searched for, and may lie lower.", "energies": "Differences of single points on those structures, with all electrons and scalar relativity (X2C), in x2c-TZVPPall with diffuse s, p and d functions (on H, x2c-TZVPall with a diffuse s). Each electronic state is the lowest found in ωB97X-D3(BJ), and the other methods start from it. Open shells are unrestricted, and so is a singlet where that was found to lower it. The main method is ωB97M-V, whose VV10 term is added after convergence, and B2GP-PLYP is a double hybrid. Each species has the spin that is lowest in ωB97M-V, unless all three other functionals put another lower. PBE0, and r²SCAN more so, tend to spread a hole or an extra electron too widely, which makes such ions too stable. An anion counts only if it holds its electron, in ωB97M-V and at its own structure, since the energy of one that doesn't depends on the basis.", "CCSD(T)": "On BHandHLYP's determinant of the same state, in x2c-QZVPPall with diffuse s to f functions (on H, x2c-TZVPPall with diffuse s and p). The empty orbitals are cut to the natural ones with fillings over about 10⁻⁴, and MP2 adds the rest. The valence is correlated, with the outer core of groups 1 to 12 and the filled d shell of groups 13 and 14. It isn't extrapolated to a complete basis.", "shared_terms": "Every method's value includes the same spin–orbit shift, from two-component X2C with Boettger's screening, in a split-valence basis, with 30% exact and 70% non-collinear Slater exchange, whose spin part is scaled where a transition metal's spin would otherwise change. In tests that scaling itself lowered a state by up to 0.14 eV (2% of an ionisation energy), and which states had it isn't recorded. The shift can also miss much of a degenerate level's lowering, which matters most in small radicals of heavy metals. Adiabatic values and thresholds are for 0 K, with the same unscaled zero-point energies. Vertical ones have none. An affinity is positive where the anion lies below the neutral.", "neutrals_whose_search_was_refined_in_PBE0-D3(BJ)_in_dft": ["WF4Cl2", "WF3Cl2", "WF4Cl"]}, "checks_against_measurements": ["On 24 measured vertical ionisation energies of transition metals' compounds (d⁰ and d¹⁰ halides and oxides, metallocenes and two carbonyls), ωB97M-V is off by a mean of 0.22 eV (2.3%), which passes the limit of 5% that was set beforehand, as do its trends. It had no case like this one, so this counts as unchecked.", "On 23 measured adiabatic ionisation energies of transition metals' compounds (small oxides, carbonyls, Cp compounds and three monofluorides), ωB97M-V is off by a mean of 0.22 eV (2.9%), which passes the limit of 5% that was set beforehand, as do its trends. It had no case like this one, so this counts as unchecked.", "On 36 measured adiabatic electron affinities of transition metals' compounds (mostly oxides and carbonyls, with only two halides), ωB97M-V is off by a mean of 0.20 eV (9.8%), which passes the limit of 12% that was set beforehand, as do its trends. It had no case like this one, so this counts as unchecked.", "On 14 measured vertical detachment energies (two thirds of them of metal halides' closed-shell anions), ωB97M-V is off by a mean of 0.13 eV (2.7%), but that is too few to judge. It gave no value for 1 more. Its mean signed error is -2.0%, and its largest is 0.22 eV. Its differences between related molecules are 17% off, and 5 of the 5 that are clearly not zero have the right sign. The other methods' mean errors are PBE0-D3(BJ) 11.1% on 14, r²SCAN-D4 15.0% on 14, B2GP-PLYP-D3(BJ) 5.4% on 14, CCSD(T) 1.2% on 14.", "On 16 measured thresholds of dissociative ionisation (of halomethanes, three hydrides and three carbonyls), ωB97M-V is off by a mean of 0.25 eV (2.1%), which passes the limit of 3% that was set beforehand, as do its trends. It had no case like this one, so this counts as unchecked.", "Vertical affinities and the other thresholds have no check of their own."], "check_of_the_search": "120 of these molecules, of up to 25 atoms, were drawn at random and calculated again from other starts, with twice the search. Of 63 main-group ones, 59 kept their ionisation energies and adiabatic affinity within 0.05 eV (about 0.5% of an ionisation energy), and in 1 a value changed by over 0.2 eV or only one search found the ion. Of 57 with a transition metal, 54 kept their ionisation energies and adiabatic affinity within 0.05 eV (about 0.5% of an ionisation energy), and in none a value changed by over 0.2 eV or only one search found the ion.", "check_in_a_second_code": "Psi4 1.11 repeated ωB97M-V's single points for 56 small molecules drawn at random, from its own first guess and with no search for the electronic state. Of 99 adiabatic ionisation energies and affinities, 88 agree within 0.02 eV (about 0.2% of an ionisation energy, or 1% of an affinity), and 9 differ by over 0.1 eV. In 8 of those Psi4's total energies are the higher, as they would be if it stopped in a higher state. The median difference is 0.3 meV. ", "doubts": ["Some of these results are doubtful; see the notes after them."], "ionisation": {"vertical_ionisation_energy": {"eV": {"ωB97M-V": 12.55, "PBE0-D3(BJ)": 12.36, "r²SCAN-D4": 11.99, "B2GP-PLYP-D3(BJ)": 12.46, "CCSD(T)": 12.53}, "agreement": "They agree on its sign, and span 0.56 eV (4% of ωB97M-V's).", "of_which_eV": {"spin–orbit": -0.03}}, "adiabatic_ionisation_energy": {"eV": {"ωB97M-V": 11.18, "PBE0-D3(BJ)": 11.07, "r²SCAN-D4": 11.04, "B2GP-PLYP-D3(BJ)": 11.2, "CCSD(T)": 11.27}, "agreement": "They agree on its sign, and span 0.23 eV (2% of ωB97M-V's).", "of_which_eV": {"zero-point": 0.0, "spin–orbit": -0.03}}, "the_ion's_relaxation_from_the_neutral's_structure_in_ωB97M-V_eV": -1.37, "the_orbital_that_is_emptied_in_ωB97M-V": {"percent_on": {"Cl 3p": 87, "F 2p": 9}, "rms_radius_Å": 1.4, "without_that_electron_it_is_a": "doublet"}}, "attachment": {"vertical_electron_affinity": {"eV": {"ωB97M-V": 3.57, "PBE0-D3(BJ)": 3.32, "r²SCAN-D4": 2.99, "B2GP-PLYP-D3(BJ)": 3.27, "CCSD(T)": 3.43}, "agreement": "They agree on its sign, and span 0.58 eV (16% of ωB97M-V's).", "of_which_eV": {"spin–orbit": 0.16}}, "adiabatic_electron_affinity": {"eV": {"ωB97M-V": 3.85, "PBE0-D3(BJ)": 3.55, "r²SCAN-D4": 3.25, "B2GP-PLYP-D3(BJ)": 3.57, "CCSD(T)": 3.74}, "agreement": "They agree on its sign, and span 0.60 eV (16% of ωB97M-V's).", "of_which_eV": {"zero-point": 0.04, "spin–orbit": 0.07}}, "anion's_vertical_detachment_energy": {"eV": {"ωB97M-V": 4.26, "PBE0-D3(BJ)": 3.94, "r²SCAN-D4": 3.56, "B2GP-PLYP-D3(BJ)": 3.88, "CCSD(T)": 4.06}, "agreement": "They agree on its sign, and span 0.70 eV (16% of ωB97M-V's).", "of_which_eV": {"spin–orbit": 0.09}}, "the_ion's_relaxation_from_the_neutral's_structure_in_ωB97M-V_eV": -0.33, "the_extra_electron's_orbital_in_the_relaxed_anion_in_ωB97M-V": {"percent_on": {"W 5d": 63, "Cl 3p": 18, "F 2p": 14, "beyond the free atoms' filled and partly filled shells": 5}, "rms_radius_Å": 1.6, "without_that_electron_it_is_a": "singlet"}}, "breaking": {"a_threshold_is": "The least energy that an electron has to bring, for two parts at rest in their lowest forms. An ion can appear later than that, since no barrier or rate of breaking is calculated, and attachment happens only at the molecule's resonances, which aren't calculated either. A negative threshold means that the step gives out energy. To break a bond into neutrals or an ion pair, an electron usually has to excite the molecule first, which can take several eV more than the energy given. Only the breaks that are listed were calculated, and another, such as one within a ligand or the loss of H2 or HX, may need less.", "breaks": [{"parts": [{"species": "WF3Cl2", "name": "dichlorotrifluorotungsten", "spins": {"WF3Cl2": "doublet", "WF3Cl2⁺": "singlet", "WF3Cl2⁻": "triplet"}, "in_ωB97M-V_eV": {"adiabatic ionisation energy": 8.91, "adiabatic electron affinity": 3.09}}, {"species": "F", "name": "fluorine atom", "spins": {"F": "doublet", "F⁺": "triplet", "F⁻": "singlet"}, "in_ωB97M-V_eV": {"adiabatic ionisation energy": 17.43, "adiabatic electron affinity": 3.34}}], "thresholds": [{"bond dissociation energy at 0 K": "WF4Cl2 → WF3Cl2 + F", "eV": {"ωB97M-V": 4.23, "PBE0-D3(BJ)": 4.31, "r²SCAN-D4": 4.76, "B2GP-PLYP-D3(BJ)": 4.42, "CCSD(T)": 4.34}, "agreement": "They agree on its sign, and span 0.53 eV (13% of ωB97M-V's).", "of_which_eV": {"zero-point": -0.08, "spin–orbit": -0.07}}, {"dissociative ionisation": "e⁻ + WF4Cl2 → WF3Cl2⁺ + F + 2 e⁻", "eV": {"ωB97M-V": 13.14, "PBE0-D3(BJ)": 13.02, "r²SCAN-D4": 13.21, "B2GP-PLYP-D3(BJ)": 13.06, "CCSD(T)": 13.13}, "agreement": "They agree on its sign, and span 0.19 eV (1% of ωB97M-V's).", "of_which_eV": {"zero-point": -0.05, "spin–orbit": -0.02}, "dissociation_energy_of_WF4Cl2⁺_into_these_in_ωB97M-V_eV": 1.96}, {"dissociative ionisation": "e⁻ + WF4Cl2 → WF3Cl2 + F⁺ + 2 e⁻", "eV": {"ωB97M-V": 21.66, "PBE0-D3(BJ)": 21.74, "r²SCAN-D4": 22.28, "B2GP-PLYP-D3(BJ)": 21.79, "CCSD(T)": 21.67}, "agreement": "They agree on its sign, and span 0.62 eV (3% of ωB97M-V's).", "of_which_eV": {"zero-point": -0.08, "spin–orbit": -0.07}, "dissociation_energy_of_WF4Cl2⁺_into_these_in_ωB97M-V_eV": 10.48}, {"dissociative attachment": "e⁻ + WF4Cl2 → WF3Cl2⁻ + F", "eV": {"ωB97M-V": 1.14, "PBE0-D3(BJ)": 1.44, "r²SCAN-D4": 2.11, "B2GP-PLYP-D3(BJ)": 1.53, "CCSD(T)": 1.3}, "agreement": "They agree on its sign, and span 0.97 eV (85% of ωB97M-V's).", "of_which_eV": {"zero-point": -0.11, "spin–orbit": -0.05}, "dissociation_energy_of_WF4Cl2⁻_into_these_in_ωB97M-V_eV": 4.99}, {"dissociative attachment": "e⁻ + WF4Cl2 → WF3Cl2 + F⁻", "eV": {"ωB97M-V": 0.89, "PBE0-D3(BJ)": 1.09, "r²SCAN-D4": 1.47, "B2GP-PLYP-D3(BJ)": 1.07, "CCSD(T)": 1.0}, "agreement": "They agree on its sign, and span 0.58 eV (65% of ωB97M-V's).", "of_which_eV": {"zero-point": -0.08, "spin–orbit": -0.07}, "dissociation_energy_of_WF4Cl2⁻_into_these_in_ωB97M-V_eV": 4.74}, {"ion pair": "e⁻ + WF4Cl2 → WF3Cl2⁺ + F⁻ + e⁻", "eV": {"ωB97M-V": 9.8, "PBE0-D3(BJ)": 9.8, "r²SCAN-D4": 9.92, "B2GP-PLYP-D3(BJ)": 9.71, "CCSD(T)": 9.79}, "agreement": "They agree on its sign, and span 0.21 eV (2% of ωB97M-V's).", "of_which_eV": {"zero-point": -0.05, "spin–orbit": -0.02}}]}, {"parts": [{"species": "WF4Cl", "name": "chlorotetrafluorotungsten", "spins": {"WF4Cl": "doublet", "WF4Cl⁺": "singlet", "WF4Cl⁻": "triplet"}, "in_ωB97M-V_eV": {"adiabatic ionisation energy": 9.0, "adiabatic electron affinity": 2.68}}, {"species": "Cl", "name": "chlorine atom", "spins": {"Cl": "doublet", "Cl⁺": "triplet", "Cl⁻": "singlet"}, "in_ωB97M-V_eV": {"adiabatic ionisation energy": 12.99, "adiabatic electron affinity": 3.59}}], "thresholds": [{"bond dissociation energy at 0 K": "WF4Cl2 → WF4Cl + Cl", "eV": {"ωB97M-V": 2.75, "PBE0-D3(BJ)": 2.96, "r²SCAN-D4": 3.33, "B2GP-PLYP-D3(BJ)": 3.0, "CCSD(T)": 2.86}, "agreement": "They agree on its sign, and span 0.58 eV (21% of ωB97M-V's).", "of_which_eV": {"zero-point": -0.06, "spin–orbit": -0.12}}, {"dissociative ionisation": "e⁻ + WF4Cl2 → WF4Cl⁺ + Cl + 2 e⁻", "eV": {"ωB97M-V": 11.75, "PBE0-D3(BJ)": 11.77, "r²SCAN-D4": 11.85, "B2GP-PLYP-D3(BJ)": 11.77, "CCSD(T)": 11.77}, "agreement": "They agree on its sign, and span 0.10 eV (1% of ωB97M-V's).", "of_which_eV": {"zero-point": -0.02, "spin–orbit": -0.08}, "dissociation_energy_of_WF4Cl2⁺_into_these_in_ωB97M-V_eV": 0.57}, {"dissociative ionisation": "e⁻ + WF4Cl2 → WF4Cl + Cl⁺ + 2 e⁻", "eV": {"ωB97M-V": 15.74, "PBE0-D3(BJ)": 15.94, "r²SCAN-D4": 16.36, "B2GP-PLYP-D3(BJ)": 15.89, "CCSD(T)": 15.77}, "agreement": "They agree on its sign, and span 0.62 eV (4% of ωB97M-V's).", "of_which_eV": {"zero-point": -0.06, "spin–orbit": -0.09}, "dissociation_energy_of_WF4Cl2⁺_into_these_in_ωB97M-V_eV": 4.56}, {"dissociative attachment": "e⁻ + WF4Cl2 → WF4Cl⁻ + Cl", "eV": {"ωB97M-V": 0.07, "PBE0-D3(BJ)": 0.48, "r²SCAN-D4": 1.07, "B2GP-PLYP-D3(BJ)": 0.47, "CCSD(T)": 0.2}, "agreement": "They agree on its sign, and span 1.00 eV (1429% of ωB97M-V's).", "of_which_eV": {"zero-point": -0.1, "spin–orbit": -0.1}, "dissociation_energy_of_WF4Cl2⁻_into_these_in_ωB97M-V_eV": 3.92}, {"dissociative attachment": "e⁻ + WF4Cl2 → WF4Cl + Cl⁻", "eV": {"ωB97M-V": -0.83, "PBE0-D3(BJ)": -0.56, "r²SCAN-D4": -0.24, "B2GP-PLYP-D3(BJ)": -0.51, "CCSD(T)": -0.66}, "agreement": "They agree on its sign, and span 0.59 eV (71% of ωB97M-V's).", "of_which_eV": {"zero-point": -0.06, "spin–orbit": -0.08}, "dissociation_energy_of_WF4Cl2⁻_into_these_in_ωB97M-V_eV": 3.02}, {"ion pair": "e⁻ + WF4Cl2 → WF4Cl⁺ + Cl⁻ + e⁻", "eV": {"ωB97M-V": 8.17, "PBE0-D3(BJ)": 8.25, "r²SCAN-D4": 8.28, "B2GP-PLYP-D3(BJ)": 8.26, "CCSD(T)": 8.25}, "agreement": "They agree on its sign, and span 0.11 eV (1% of ωB97M-V's).", "of_which_eV": {"zero-point": -0.02, "spin–orbit": -0.04}}]}], "notes": ["In ωB97M-V the lowest dissociative ionisation here is e⁻ + WF4Cl2 → WF4Cl⁺ + Cl + 2 e⁻, at 11.75 eV. It's the lowest in the other methods too.", "In ωB97M-V the lowest dissociative attachment here is e⁻ + WF4Cl2 → WF4Cl + Cl⁻, at -0.83 eV. It's the lowest in the other methods too."]}, "structures": [{"species": "WF4Cl2", "spin": "singlet", "in_ωB97X-D3(BJ)": {"parts": [{"part": "W", "count": 1, "Hirshfeld_charge_e": 0.84}, {"part": "F", "count": 4, "distances_Å": {"W–F": 1.837}, "Hirshfeld_charge_e": -0.16}, {"part": "Cl", "count": 2, "distances_Å": {"W–Cl": 2.269}, "Hirshfeld_charge_e": -0.09}], "angles_degrees": {"Cl–W–Cl": [180], "Cl–W–F": [90], "F–W–F": [90, 180]}, "zero_point_energy_eV": 0.341, "harmonic_wavenumbers_cm⁻¹": "99 101 141 217 218 252 266 267 305 390 410 673 709 710 739", "atoms_Å": "W 0.000 0.000 0.000; F -0.347 1.791 0.216; F -0.546 -0.311 1.727; F 0.345 -1.792 -0.217; F 0.548 0.311 -1.726; Cl 2.124 0.325 0.731; Cl -2.124 -0.324 -0.731"}}, {"species": "WF4Cl2⁺", "spin": "doublet", "⟨S²⟩_in_ωB97M-V": 0.76, "starts_relaxed": {"by the learned potential": 18, "by DFT": 7}, "in_ωB97X-D3(BJ)": {"parts": [{"part": "W", "count": 1, "Hirshfeld_charge_e": 0.99, "Hirshfeld_spin": 0.0}, {"part": "F", "count": 2, "distances_Å": {"W–F": 1.81}, "Hirshfeld_charge_e": -0.1, "Hirshfeld_spin": 0.0}, {"part": "F", "count": 2, "distances_Å": {"W–F": 1.796}, "Hirshfeld_charge_e": -0.07, "Hirshfeld_spin": 0.0}, {"part": "Cl", "count": 2, "distances_Å": {"W–Cl": 2.358}, "Hirshfeld_charge_e": 0.18, "Hirshfeld_spin": 0.51}], "angles_degrees": {"Cl–W–Cl": [66], "Cl–W–F": [91, 157], "F–W–F": [89, 112, 178]}, "zero_point_energy_eV": 0.343, "harmonic_wavenumbers_cm⁻¹": "81 111 113 172 191 223 249 282 299 315 404 739 771 781 804", "atoms_Å": "W 0.000 0.000 0.000; F -1.576 -0.863 0.216; F 0.864 -1.517 0.425; F 1.596 0.811 -0.270; F -0.328 0.111 -1.763; Cl -0.013 0.678 2.259; Cl -1.037 2.079 0.386"}}, {"species": "WF4Cl2⁻", "spin": "doublet", "⟨S²⟩_in_ωB97M-V": 0.75, "starts_relaxed": {"by the learned potential": 18, "by DFT": 7}, "in_ωB97X-D3(BJ)": {"parts": [{"part": "W", "count": 1, "Hirshfeld_charge_e": 0.61, "Hirshfeld_spin": 0.77}, {"part": "F", "count": 2, "distances_Å": {"W–F": 1.856}, "Hirshfeld_charge_e": -0.22, "Hirshfeld_spin": 0.0}, {"part": "F", "count": 2, "distances_Å": {"W–F": 1.911}, "Hirshfeld_charge_e": -0.28, "Hirshfeld_spin": 0.06}, {"part": "Cl", "count": 2, "distances_Å": {"W–Cl": 2.358}, "Hirshfeld_charge_e": -0.31, "Hirshfeld_spin": 0.06}], "angles_degrees": {"Cl–W–Cl": [92], "Cl–W–F": [90, 177, 178], "F–W–F": [87, 90, 179]}, "zero_point_energy_eV": 0.305, "harmonic_wavenumbers_cm⁻¹": "103 127 150 176 189 227 234 246 254 331 347 593 601 655 687", "atoms_Å": "W 0.000 0.000 0.000; F -1.633 -0.849 0.242; F 0.881 -1.695 0.058; F 1.638 0.833 -0.261; F -0.163 -0.246 -1.888; Cl 0.248 0.212 2.336; Cl -1.096 2.081 -0.171"}}], "notes_on_the_results": {"doubts": ["CCSD(T) is unsure, since its triples move it by 0.76 eV for e⁻ + WF4Cl2 → WF4Cl⁻ + Cl (and over 0.6 eV for 1 more threshold)."]}, "run_times": ["ωB97X-D3(BJ) relaxations of a neutral species, with its vibrations, and its single points in four functionals and with spin–orbit coupling, and its ions at that structure, its Hartree–Fock orbitals and its dipole in small fields, in PySCF, 3 runs (6 to 7 atoms): 1,028 to 1,486 s each on 8 vCPUs (AMD EPYC, Intel Xeon).", "CCSD(T) in a quadruple-zeta basis, in PySCF, 18 runs (6 to 7 atoms): 314 to 7,553 s each on 32 vCPUs (AMD EPYC, Intel Xeon).", "search over the ions' shapes, conformers and spins, with the learned potential OrbMol-v2, 3 runs (6 to 7 atoms): 26 to 42 s each on 4 vCPUs (AMD EPYC).", "ωB97X-D3(BJ) relaxations of a cation, with its vibrations, and its single points in four functionals and with spin–orbit coupling, in PySCF, 3 runs (6 to 7 atoms): 555 to 1,136 s each on 8 vCPUs (AMD EPYC).", "ωB97X-D3(BJ) relaxations of an anion, with its vibrations, and its single points in four functionals and with spin–orbit coupling, in PySCF, 3 runs (6 to 7 atoms): 1,843 to 2,116 s each on 8 vCPUs (AMD EPYC).", "ωB97X-D3(BJ) relaxations of a neutral species, with its vibrations, and its single points in four functionals and with spin–orbit coupling, and its ions at that structure, its Hartree–Fock orbitals and its dipole in small fields, in PySCF, 2 runs (1 atoms): 14 to 20 s each on 4 vCPUs (AMD EPYC).", "CCSD(T) in a quadruple-zeta basis, in PySCF, 6 runs (1 atoms): 6 to 10 s each on 4 vCPUs (AMD EPYC).", "ωB97X-D3(BJ) relaxations of a cation, with its vibrations, and its single points in four functionals and with spin–orbit coupling, in PySCF, 2 runs (1 atoms): 10 to 14 s each on 4 vCPUs (AMD EPYC).", "ωB97X-D3(BJ) relaxations of an anion, with its vibrations, and its single points in four functionals and with spin–orbit coupling, in PySCF, 2 runs (1 atoms): 13 s each on 4 vCPUs (AMD EPYC)."]}